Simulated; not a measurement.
{"material": "P4/mmm TaRu(101) on Fd-3m YPt₂(110)", "family": "joints between two conductors", "design": {"substrate": "YPt2", "film": "TaRu", "fit": 1}, "method": "One abrupt interface between two stoichiometric slabs in vacuum, at 0 K, with the film strained to the substrate. Each crystal was relaxed beforehand in r²SCAN+rVV10 in VASP. The learned potential PET-MAD ranked its faces and endings, and with D3 chose the arrangement, and but for a ferromagnet set the film's thinning and inner displacements and each slab's far face, which DFT holds as they are. r²SCAN+rVV10 in our DFT code (PAW, 480 eV, dipole correction) relaxed up to 6 Å on each side of the interface, and the same atoms of each slab alone, for up to three pairs of endings. The values are those of the pair with the highest work of separation less what its two cuts cost in the potential.", "check_against_measurements": {"summary": "The works were compared with published values for 30 pairs. The 6 pairs of solid elements, whose values rest on estimated surface energies, were 0.27 J/m² off (root mean square), but the 24 of a metal on a carbide, nitride or boride, mostly measured as liquid drops and then raised by 28% (the median by which the solid metals' calculated surface energies exceed their liquids' measured surface tensions), were 1.3 J/m² too high on average, and their differences hardly beat predicting none (1.15 against 1.26 J/m²). The work functions of 41 faces, nearly all of elements, were 0.31 eV off, and 0.11 eV too low on average. Works between other compounds, and the distance, are unchecked. About a fifth of the library was added after this comparison: most of its magnets, ordered alloys and semimetals, every crystal of over 24 atoms, and those with Pr, Nd or a noble gas.", "properties": {"work of separation": {"bar": "missed, with an error in a change of 1.18 J/m², against a bar of 0.45 and 1.44 for predicting no change", "least_change_taken_as_resolved": "1.45 J/m²"}, "contact potential": {"bar": "missed, with an error in a change of 0.41 eV, against a bar of 0.30 and 0.82 for predicting no change", "least_change_taken_as_resolved": "0.45 eV"}}}, "known_limit": "Where a line on other endings gives only their values, their warnings weren't printed. Such an ending may have a field, charge in its bands, next to no gap or rearranged atoms, as about half of those in a test of junctions did.", "warnings": ["Nothing tests whether the two crystals would react, or whether this interface could be grown. Other faces, endings or oxygen contents can give very different values."], "substrate": {"formula": "YPt2", "space_group": "Fd-3m", "lattice_lengths_A": [7.633, 7.633, 7.633], "face": "(110)", "cells_in_the_ending": 1, "outer_planes_before_relaxing": "Pt₂, Y₂Pt₂ at 1.3 Å, Pt₂ at 2.7 Å", "bare_work_function_eV": 4.42}, "film": {"formula": "TaRu", "space_group": "P4/mmm", "lattice_lengths_A": [3.042, 3.042, 3.378], "face": "(101)", "cells_in_the_ending": 1, "outer_planes_before_relaxing": "TaRu, TaRu at 2.3 Å", "bare_work_function_eV": 4.61}, "fit": "3 cells of TaRu(101) on 1 of YPt₂(110), with [1-1-1] along [1-10], in 41.2 Å² and 66 atoms; the film is strained by +2.4% and −3.1% in the plane and +0.3% along its normal", "values": {"work_of_separation_J_per_m2": 3.84, "shortest_distance_across_A": 2.47, "contact_potential_eV": 0.19}, "standard_errors": {"work_of_separation_J_per_m2": 0.07, "contact_potential_eV": 0.15, "shortest_distance_across_A": 0.02}, "definitions": {"work_of_separation_J_per_m2": "The energy to part the interface into two relaxed slabs, with the film still strained.", "shortest_distance_across_A": "The shortest distance between an atom of the substrate and one of the film.", "contact_potential_eV": "The film's work function less the substrate's, on the bare faces that join.", "standard_errors": "Rough allowances for tied endings, a field in a slab or charge in r²SCAN's bands. They aren't statistical, and leave out the method's own error."}, "search": ["the learned potential PET-MAD, with D3's dispersion, relaxed 32 placings of 3 pairs of endings, and has a work of separation of 4.27 J/m² for this one", "YPt₂ ends, before relaxing and in one cell of its face, in Pt₂, Y₂Pt₂ at 1.3 Å, Pt₂ at 2.7 Å", "TaRu ends, before relaxing and in one cell of its face, in TaRu, TaRu at 2.3 Å"], "other_endings": ["in the same DFT with YPt₂ ending in Pt, Y₂Pt₂ at 1.3 Å, Pt₂ at 2.7 Å, which ranks 0.07 J/m² behind: contact potential +0.50 eV and work of separation 3.70 J/m²", "in the same DFT with YPt₂ ending in Y₂Pt₂, Pt₂ at 1.3 Å, Y₂Pt₂ at 2.7 Å, which ranks 0.31 J/m² behind: contact potential +1.18 eV and work of separation 3.54 J/m²", "another pair of endings ties with the first, in this ranking or in the potential's alone, so its values could have come first"], "bonding": "shortest distance across 2.47 Å (Ta–Pt, the film's atom first); contacts within 1.17 times their covalent radii and 0.7 Å of both atoms' shortest: Ta–Pt 14.6 per nm² at 2.47–2.84 Å, Ru–Pt 7.3 per nm² at 2.81–3.04 Å, Ru–Y 7.3 per nm² at 3.42–3.69 Å", "structure": {"cell_A": [[5.397, 0.0, 0.0], [0.0, 7.633, 0.0], [0.0, 0.0, 38.4]], "symbols": "Y Y Pt Pt Pt Pt Y Y Pt Pt Pt Pt Y Y Pt Pt Pt Pt Y Y Pt Pt Pt Pt Y Y Pt Pt Pt Pt Ta Ru Ta Ru Ta Ru Ta Ru Ta Ru Ta Ru Ta Ru Ta Ru Ta Ru Ta Ru Ta Ru Ta Ru Ta Ru Ta Ru Ta Ru Ta Ru Ta Ru Ta Ru", "substrate_atoms": 30, "positions_from_the_learned_potential_A": [[0.0, 5.87, 6.67], [2.7, 3.68, 6.67], [4.05, 0.95, 7.0], [1.35, 0.96, 7.0], [2.7, 6.4, 7.61], [5.39, 3.14, 7.61], [2.71, 1.9, 9.38], [0.01, 0.01, 9.38], [1.35, 4.76, 9.29], [4.05, 4.78, 9.29], [5.4, 2.85, 10.56], [2.7, 6.69, 10.56], [0.0, 5.72, 11.93], [2.7, 3.82, 11.93], [4.05, 0.95, 11.93], [1.35, 0.95, 11.93], [2.7, 6.68, 13.28], [0.0, 2.86, 13.28], [2.7, 1.88, 14.62], [0.03, 7.6, 14.65], [1.38, 4.75, 14.67], [4.08, 4.79, 14.67], [5.35, 2.66, 15.87], [2.76, 6.86, 15.93], [5.25, 6.1, 17.57], [2.79, 3.7, 17.32], [3.97, 1.11, 18.05], [1.29, 0.99, 17.54], [2.49, 6.28, 18.48], [0.14, 3.46, 18.34], [3.67, 3.24, 31.73], [2.77, 5.77, 31.5], [1.87, 4.5, 29.45], [4.57, 4.5, 29.44], [3.63, 3.25, 27.17], [2.73, 5.8, 27.17], [1.79, 4.54, 24.93], [4.49, 4.54, 24.93], [3.55, 3.31, 22.62], [2.66, 5.84, 22.7], [1.64, 4.58, 20.31], [4.32, 4.68, 20.5], [0.07, 5.78, 31.73], [4.57, 0.68, 31.5], [3.67, 7.05, 29.45], [0.97, 7.04, 29.44], [0.03, 5.8, 27.17], [4.53, 0.71, 27.17], [3.59, 7.09, 24.95], [0.89, 7.09, 24.94], [5.36, 5.84, 22.68], [4.47, 0.77, 22.74], [3.59, 7.26, 20.49], [0.82, 7.15, 20.63], [1.87, 0.69, 31.73], [0.97, 3.22, 31.5], [0.07, 1.96, 29.45], [2.77, 1.95, 29.44], [1.83, 0.71, 27.17], [0.93, 3.25, 27.17], [0.0, 2.02, 24.94], [2.7, 2.02, 24.93], [1.77, 0.78, 22.7], [0.83, 3.31, 22.65], [5.34, 1.93, 20.31], [2.59, 2.11, 20.51]], "relaxed_positions_A": [[0.0, 5.87, 6.67], [2.7, 3.68, 6.67], [4.05, 0.95, 7.0], [1.35, 0.96, 7.0], [2.7, 6.4, 7.61], [5.39, 3.14, 7.61], [2.71, 1.9, 9.38], [0.01, 0.01, 9.38], [1.35, 4.76, 9.29], [4.05, 4.78, 9.29], [5.4, 2.85, 10.56], [2.7, 6.69, 10.56], [0.0, 5.72, 11.93], [2.7, 3.82, 11.93], [4.05, 0.95, 11.93], [1.35, 0.95, 11.93], [2.7, 6.68, 13.28], [0.0, 2.86, 13.28], [2.72, 1.86, 14.61], [0.07, 7.6, 14.68], [1.43, 4.71, 14.69], [4.13, 4.82, 14.66], [5.32, 2.69, 15.89], [2.8, 6.81, 15.94], [5.21, 6.07, 17.58], [2.82, 3.66, 17.31], [3.97, 1.07, 18.11], [1.29, 0.93, 17.41], [2.44, 6.27, 18.49], [0.19, 3.4, 18.38], [4.0, 2.99, 31.87], [3.11, 5.52, 31.65], [2.2, 4.25, 29.59], [4.9, 4.25, 29.58], [3.96, 3.0, 27.31], [3.06, 5.55, 27.31], [1.75, 4.54, 25.08], [4.43, 4.55, 24.86], [3.5, 3.3, 22.69], [2.62, 5.83, 22.73], [1.64, 4.55, 20.32], [4.33, 4.62, 20.57], [0.41, 5.53, 31.87], [4.91, 0.43, 31.65], [4.0, 6.8, 29.59], [1.31, 6.79, 29.58], [0.37, 5.55, 27.31], [4.86, 0.46, 27.31], [3.55, 7.08, 25.1], [0.83, 7.1, 24.87], [5.31, 5.83, 22.73], [4.41, 0.76, 22.76], [3.55, 7.2, 20.49], [0.78, 7.12, 20.69], [2.2, 0.44, 31.87], [1.31, 2.97, 31.65], [0.4, 1.71, 29.59], [3.11, 1.7, 29.58], [2.17, 0.46, 27.31], [1.27, 3.0, 27.31], [-0.05, 2.0, 25.1], [2.63, 2.03, 24.86], [1.71, 0.76, 22.75], [0.79, 3.3, 22.7], [5.31, 1.92, 20.37], [2.57, 2.06, 20.62]], "largest_force_eV_per_A": 0.067}, "run_times": ["structure search with the learned potential PET-MAD and D3 (66 atoms): 145 s on 16 vCPUs (AMD EPYC).", "r²SCAN+rVV10 relaxation of a slab in our DFT code, 7 runs (30 to 66 atoms): 51 to 733 s each on 16 vCPUs (AMD EPYC, Intel Xeon).", "r²SCAN+rVV10 single point of a slab in our DFT code, 7 runs (30 to 66 atoms): 25 to 142 s each on 16 vCPUs (AMD EPYC, Intel Xeon)."]}